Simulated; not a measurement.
{"material": "amorphous SiO₂/largely crystalline HfO₂ with an oxide layer of 75% Ac and 25% Eu", "family": "dipole layers between amorphous silica and largely crystalline hafnia", "design": {"dopant": "Eu", "codopant": "Ac", "share": 75}, "added_cations_1e14_per_cm2": {"Ac": 5.44, "Eu": 1.81}, "method": "Learned potentials made this structure. NEP89 quenched the two films, and PET-MAD relaxed them, and then, with every mass set to 25 u, melted the middle of the stack at 5000 K, held it at 3200 K for 4.5 ps, cooled it to 1400 K in 9 ps and then to 100 K, and relaxed it. r²SCAN in VASP at 420 eV (PAW, Γ point, dipole correction) then relaxed it for up to 12 steps, towards 0.12 eV/Å. Atoms tagged 0 stayed where the potentials put them, and those tagged 2 moved as one body. A threshold shift is the vacuum step of a blank, which is the same stack with a layer of HfO₂, less this stack's. The learned potential is poor for open 4f shells, so it melted Y in place of Eu, and only the DFT relaxation tells the two apart. There Eu is trivalent, with its 4f electrons held in the core, so their levels are left out of the gap. Our DFT code has no PAW file of Eu, Gd or Yb with 4f in the core, so VASP calculated these cells. The undoped ones are our DFT code's.", "check_against_measurements": "This method missed its check: for six elements, differences between mean shifts were 0.32 V off, where 0.25 was allowed and predicting no change gives 0.44. That supports a large change's direction, and not its size. The other quantities are unchecked. No measured shift was compared for Ac. No measured shift was compared for Eu.", "limits": "There is no silicon channel, gate metal or fixed charge, and the layer was put at the interface by hand. The potentials have no explicit long-range electrostatics. PET-MAD's energies favour large dipoles more than r²SCAN's do, so it probably exaggerates differences between layers. The slab's free faces can set its gap. The melt's height is fixed by an assumed volume for each oxide, which the added thickness mostly repeats.", "note": "This is one small glass. Its step scatters from glass to glass by 0.6 to 1.2 V, depending on the layer, so only the mean of many is a prediction. A state's shares are of its weight inside VASP's PAW spheres, and another division would give other shares.", "zero_of_the_shifts": "The blank only adds HfO₂ to HfO₂, which should shift nothing, yet its vacuum step lies 0.26 ± 0.05 V from that of the stack with no layer, for an unknown cause. So the zero of these shifts is unsure by about that much, and those from the blank were mostly more negative than the measured ones.", "threshold_shift_of_all_cells_V": {"mean": -0.591, "standard_error": 0.068, "cells": 127, "mean_from_the_stack_with_no_layer": -0.326}, "r2SCAN": {"vacuum_step_hafnia_less_silica_eV": -0.82, "slab_gap_eV": 4.015, "highest_filled_state_shares": {"Si": 0.0, "O": 0.89, "Hf": 0.07, "Ac": 0.04, "Eu": 0.0}, "lowest_empty_state_shares": {"Si": 0.0, "O": 0.14, "Hf": 0.86, "Ac": 0.0, "Eu": 0.0}, "threshold_shift_V": -0.031, "largest_force_left_eV_per_angstrom": 0.104, "dopants": {"Ac": {"effective_coordination_number": 6.12, "oxygen_bond_angstrom": 2.553, "share_of_its_oxygens_on_Si": 0.58, "share_of_its_oxygens_on_Hf": 0.52}, "Eu": {"effective_coordination_number": 5.61, "oxygen_bond_angstrom": 2.329, "share_of_its_oxygens_on_Si": 0.75, "share_of_its_oxygens_on_Hf": 0.25}}, "Si_O_Si_bridges": 39, "oxygens_on_one_Si": 18, "O_O_bonds": 0}, "structure_from_the_learned_potentials": {"cell_angstrom": [10.5, 10.5, 30.0], "elements": "Si O Si O O O O O O Si O O O O Si Si O Si O Si O O O O Si O Si Si O O Si O O Si Si Si O O O Si O Si O O O Si Si Si Si O O O O O O O O O O O Si Si O O Si O O Si O O O O O O O Hf Hf O O Hf O O O Hf O O Hf O Hf O O Hf O Hf O O Hf Hf O O Hf O O Hf O O O O Hf Hf Hf O O O O O Hf O Hf O O O O O O O O Hf Hf O O O Hf Hf Hf O O O O O O Hf Hf O Ac O O O Ac O O Eu Ac O Eu O O Ac O O Ac O O Ac", "tags": "00010100001101010001111001111001111101100101001000011001000111011110001111212111112121212121211111221211212122221112212222211211122122121222122211111111111111111111", "positions_angstrom": [[9.522, 5.212, 6.561], [1.116, 10.161, 7.771], [8.882, 2.516, 6.554], [2.569, 6.376, 12.265], [2.77, 6.05, 5.728], [5.932, 2.1, 13.507], [8.828, 3.955, 5.777], [6.67, 3.954, 9.127], [2.35, 8.626, 5.846], [1.227, 9.735, 6.181], [10.011, 2.993, 14.289], [4.206, 10.367, 14.875], [7.623, 1.512, 6.287], [4.714, 8.173, 10.303], [9.323, 7.994, 6.5], [3.382, 4.541, 9.286], [2.025, 3.406, 5.466], [4.542, 7.228, 9.011], [2.175, 1.933, 7.516], [2.32, 0.889, 11.769], [8.384, 0.867, 10.774], [0.095, 1.246, 9.225], [1.058, 1.645, 12.581], [5.944, 7.46, 8.192], [6.15, 8.318, 6.812], [2.41, 9.898, 12.279], [4.304, 9.352, 16.144], [10.093, 7.84, 9.605], [2.429, 0.906, 10.095], [8.635, 5.38, 7.928], [1.447, 2.0, 6.059], [5.42, 10.385, 12.078], [5.994, 2.192, 10.988], [7.492, 8.908, 14.106], [9.022, 5.623, 11.38], [1.055, 2.775, 13.813], [1.71, 0.561, 5.338], [4.15, 3.154, 9.56], [4.052, 7.88, 15.486], [3.375, 7.465, 6.296], [9.518, 6.581, 5.718], [5.2, 1.478, 12.215], [7.717, 8.217, 6.393], [4.45, 5.711, 9.546], [3.365, 7.484, 7.922], [2.111, 4.739, 6.442], [1.451, 6.023, 11.108], [8.258, 4.146, 8.903], [6.875, 0.624, 7.453], [3.033, 4.495, 7.737], [9.944, 7.774, 8.006], [10.073, 6.478, 18.826], [7.934, 5.646, 12.526], [5.924, 9.937, 6.905], [8.842, 2.826, 8.152], [9.734, 9.361, 9.996], [4.935, 7.755, 5.841], [0.576, 4.932, 6.94], [10.242, 9.147, 5.812], [1.024, 7.283, 10.141], [9.26, 0.381, 9.527], [5.699, 2.715, 9.502], [5.98, 1.523, 8.445], [8.903, 6.992, 10.401], [2.557, 5.425, 13.653], [8.892, 4.346, 10.368], [0.077, 5.594, 11.856], [1.67, 0.915, 8.669], [10.326, 1.927, 6.182], [8.086, 10.448, 8.298], [2.064, 4.821, 10.192], [1.667, 6.126, 14.763], [4.382, 4.675, 17.255], [10.138, 0.126, 19.442], [1.423, 4.731, 24.657], [0.047, 3.141, 16.638], [8.428, 6.176, 23.127], [6.641, 3.743, 15.639], [8.481, 1.315, 21.076], [3.329, 2.303, 20.529], [8.924, 4.3, 17.256], [2.739, 4.085, 19.844], [6.671, 2.34, 22.651], [10.218, 1.966, 20.276], [1.416, 2.287, 24.594], [8.268, 6.3, 20.946], [3.172, 3.583, 24.233], [1.913, 9.142, 19.791], [6.673, 3.59, 24.238], [6.534, 5.948, 18.962], [4.926, 9.981, 24.654], [7.305, 2.766, 17.204], [10.17, 7.583, 22.636], [1.431, 0.028, 18.295], [6.813, 0.692, 19.043], [4.927, 0.993, 20.974], [4.955, 0.009, 18.65], [4.607, 5.044, 19.171], [6.676, 10.31, 22.84], [8.429, 9.988, 24.652], [6.677, 2.038, 20.509], [3.176, 5.054, 22.842], [1.253, 4.695, 17.312], [6.577, 7.461, 20.391], [10.172, 10.309, 22.83], [1.49, 6.523, 20.942], [3.171, 2.333, 22.646], [7.926, 7.817, 15.232], [4.926, 0.924, 23.132], [10.176, 8.836, 24.22], [1.424, 0.921, 23.119], [10.165, 2.337, 22.64], [5.677, 9.421, 17.051], [3.03, 6.524, 18.79], [1.483, 1.418, 20.988], [8.424, 2.295, 24.603], [4.926, 6.172, 23.13], [4.78, 6.356, 20.923], [3.177, 8.835, 24.224], [6.686, 7.588, 22.645], [3.18, 7.581, 22.641], [3.178, 10.306, 22.833], [4.92, 4.733, 24.662], [3.285, 1.189, 18.892], [3.25, 9.767, 17.328], [1.425, 7.54, 24.589], [5.531, 1.732, 17.192], [1.184, 5.265, 19.267], [8.543, 5.184, 19.141], [8.436, 7.544, 24.602], [6.675, 5.06, 22.848], [7.829, 8.549, 19.387], [8.424, 0.928, 23.125], [1.425, 6.167, 23.123], [3.159, 7.758, 20.467], [4.919, 2.29, 24.607], [10.162, 4.033, 19.914], [4.931, 7.54, 24.6], [8.425, 4.738, 24.658], [10.175, 5.054, 22.838], [4.908, 8.793, 19.895], [6.681, 8.838, 24.23], [10.171, 3.584, 24.229], [1.427, 9.981, 24.644], [4.345, 2.542, 15.392], [7.593, 3.32, 19.218], [8.372, 9.337, 12.793], [5.132, 3.416, 20.21], [6.968, 8.968, 10.854], [1.938, 3.985, 13.191], [0.64, 2.044, 18.199], [2.933, 6.153, 16.46], [6.648, 5.844, 14.524], [6.172, 8.158, 13.369], [4.02, 8.888, 13.197], [0.286, 9.601, 17.082], [8.844, 1.718, 16.607], [8.389, 9.753, 17.2], [3.605, 1.8, 12.268], [1.688, 2.457, 15.307], [10.054, 8.386, 20.373], [4.051, 5.19, 14.299], [7.452, 10.353, 14.871], [8.342, 1.409, 13.221]]}, "structure_after_r2SCAN": {"cell_angstrom": [10.5, 10.5, 30.0], "elements": "Si O Si O O O O O O Si O O O O Si Si O Si O Si O O O O Si O Si Si O O Si O O Si Si Si O O O Si O Si O O O Si Si Si Si O O O O O O O O O O O Si Si O O Si O O Si O O O O O O O Hf Hf O O Hf O O O Hf O O Hf O Hf O O Hf O Hf O O Hf Hf O O Hf O O Hf O O O O Hf Hf Hf O O O O O Hf O Hf O O O O O O O O Hf Hf O O O Hf Hf Hf O O O O O O Hf Hf O Ac O O O Ac O O Eu Ac O Eu O O Ac O O Ac O O Ac", "tags": "00010100001101010001111001111001111101100101001000011001000111011110001111212111112121212121211111221211212122221112212222211211122122121222122211111111111111111111", "positions_angstrom": [[9.522, 5.212, 6.561], [1.116, 10.161, 7.771], [8.882, 2.516, 6.554], [2.702, 6.3, 12.13], [2.77, 6.05, 5.728], [6.052, 1.776, 13.422], [8.828, 3.955, 5.777], [6.67, 3.954, 9.127], [2.35, 8.626, 5.846], [1.227, 9.735, 6.181], [10.259, 2.942, 14.144], [4.372, 10.016, 14.583], [7.623, 1.512, 6.287], [4.681, 8.114, 10.335], [9.323, 7.994, 6.5], [3.394, 4.522, 9.275], [2.025, 3.406, 5.466], [4.542, 7.228, 9.011], [2.175, 1.933, 7.516], [2.397, 0.698, 11.67], [8.392, 0.846, 10.743], [0.12, 1.278, 9.22], [1.114, 1.473, 12.385], [5.944, 7.46, 8.192], [6.15, 8.318, 6.812], [2.41, 9.679, 12.083], [4.593, 8.971, 15.79], [10.169, 7.855, 9.596], [2.521, 0.808, 10.01], [8.635, 5.38, 7.928], [1.447, 2.0, 6.059], [5.465, 10.232, 11.784], [5.999, 2.201, 10.98], [7.69, 8.71, 13.863], [9.1, 5.6, 11.354], [1.24, 2.632, 13.555], [1.71, 0.561, 5.338], [4.153, 3.139, 9.548], [4.454, 7.475, 15.139], [3.375, 7.465, 6.296], [9.518, 6.581, 5.718], [5.281, 1.285, 12.111], [7.717, 8.217, 6.393], [4.455, 5.701, 9.521], [3.365, 7.484, 7.922], [2.111, 4.739, 6.442], [1.502, 6.008, 11.035], [8.258, 4.146, 8.903], [6.875, 0.624, 7.453], [3.033, 4.495, 7.737], [9.944, 7.774, 8.006], [10.417, 6.031, 18.5], [7.989, 5.553, 12.461], [5.924, 9.937, 6.905], [8.842, 2.826, 8.152], [9.822, 9.384, 9.947], [4.935, 7.755, 5.841], [0.576, 4.932, 6.94], [10.242, 9.147, 5.812], [1.108, 7.288, 10.083], [9.288, 0.395, 9.514], [5.705, 2.711, 9.506], [5.98, 1.523, 8.445], [9.0, 6.977, 10.378], [2.684, 5.208, 13.427], [8.971, 4.338, 10.324], [0.154, 5.606, 11.824], [1.67, 0.915, 8.669], [10.326, 1.927, 6.182], [8.086, 10.448, 8.298], [2.038, 4.788, 10.108], [1.774, 5.852, 14.553], [4.712, 4.382, 16.921], [10.478, -0.274, 19.078], [1.755, 4.375, 24.268], [0.334, 2.844, 16.319], [8.76, 5.82, 22.738], [6.948, 3.436, 15.313], [8.818, 0.946, 20.714], [3.66, 1.89, 20.135], [9.226, 3.985, 16.962], [3.084, 3.68, 19.503], [7.003, 1.984, 22.262], [10.549, 1.559, 19.884], [1.748, 1.931, 24.206], [8.595, 5.918, 20.605], [3.504, 3.227, 23.845], [2.24, 8.731, 19.416], [7.005, 3.234, 23.849], [6.863, 5.506, 18.636], [5.258, 9.625, 24.265], [7.633, 2.482, 16.836], [10.502, 7.227, 22.247], [1.751, -0.362, 17.924], [7.14, 0.156, 18.788], [5.232, 0.608, 20.621], [5.285, -0.393, 18.289], [4.923, 4.647, 18.847], [7.008, 9.954, 22.452], [8.761, 9.632, 24.263], [7.012, 1.601, 20.115], [3.508, 4.698, 22.453], [1.577, 4.309, 17.045], [6.897, 7.052, 20.005], [10.504, 9.953, 22.441], [1.824, 6.141, 20.608], [3.503, 1.977, 22.257], [8.144, 7.614, 14.979], [5.258, 0.568, 22.743], [10.508, 8.481, 23.831], [1.756, 0.565, 22.73], [10.496, 1.981, 22.251], [5.966, 9.051, 16.707], [3.351, 6.124, 18.512], [1.815, 1.038, 20.614], [8.756, 1.939, 24.214], [5.258, 5.816, 22.741], [5.113, 5.956, 20.572], [3.509, 8.479, 23.835], [7.018, 7.232, 22.256], [3.511, 7.225, 22.252], [3.51, 9.95, 22.444], [5.252, 4.377, 24.273], [3.604, 0.795, 18.494], [3.549, 9.284, 17.023], [1.757, 7.184, 24.2], [5.917, 1.41, 16.999], [1.514, 4.853, 18.982], [8.886, 4.771, 18.833], [8.767, 7.188, 24.213], [7.007, 4.705, 22.459], [8.147, 8.075, 18.974], [8.756, 0.572, 22.736], [1.757, 5.811, 22.734], [3.496, 7.388, 20.104], [5.251, 1.934, 24.218], [10.501, 3.628, 19.6], [5.263, 7.185, 24.211], [8.757, 4.382, 24.27], [10.506, 4.698, 22.449], [5.241, 8.374, 19.542], [7.013, 8.482, 23.841], [10.503, 3.228, 23.841], [1.759, 9.625, 24.256], [4.536, 2.239, 15.25], [7.97, 2.889, 18.89], [8.595, 9.208, 12.604], [5.465, 2.974, 19.78], [7.119, 8.875, 10.73], [2.056, 3.83, 12.836], [0.939, 1.662, 17.843], [3.161, 5.899, 16.2], [6.66, 5.708, 14.449], [6.388, 8.01, 13.082], [4.113, 8.542, 12.755], [0.644, 9.231, 16.698], [9.147, 1.424, 16.19], [8.699, 9.403, 16.859], [3.677, 1.567, 12.248], [1.951, 2.228, 14.984], [10.384, 7.977, 19.98], [4.158, 4.899, 14.056], [7.592, 10.112, 14.696], [8.503, 1.29, 13.24]]}, "run_times": ["melt and quench of 2 cells with the learned potential PET-MAD, 64 runs (164 atoms): 3,180 to 7,196 s each on 4 vCPUs (AMD EPYC).", "r²SCAN relaxation in VASP, 128 runs (164 atoms): 1,221 to 12,076 s each on 16 vCPUs (AMD EPYC, Intel Xeon).", "HSE06 single point in VASP, 4 runs (164 atoms): 1,514 to 2,201 s each on 16 vCPUs (AMD EPYC)."]}